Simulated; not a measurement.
{"formula": "Ag5Au2Te4", "space_group": "C2/m", "property": "Mössbauer parameters", "of": {"nucleus": "197Au"}, "method": {"name": "r²SCAN+rVV10", "program": "dft", "known_error": "Those of linear gold(I) were 11 to 38% too small, and those of square-planar gold(III) up to 1.9 mm/s off, most of all where the measured one is near zero."}, "notes": ["Spin–orbit coupling is left out, which can move the gradients at and beside Au and Te. In our tests it moved some heavy elements' by next to nothing, and Bi's in Bi₂Se₃ by over half."], "structure": {"cell": {"a": 16.215, "b": 4.341, "c": 8.99, "beta": 116.16}, "sites": [["Ag", "2a", 0, 0, 0], ["Ag", "4i", 0.3117, 0, 0.0678], ["Ag", "4i", 0.3974, 0, 0.4217], ["Au", "4i", 0.0694, 0, 0.7581], ["Te", "4i", 0.2306, 0, 0.7252], ["Te", "4i", 0.463, 0, 0.759]], "relaxed_in": "r²SCAN+rVV10", "starting_structure": "a calculated one from the Alexandria database"}, "values": {"sites": {"Au": {"isomer_shift_mm_per_s": null, "quadrupole_splitting_mm_per_s": 2.83, "Vzz_1e21_V_per_m2": 26.6, "asymmetry": 0.08, "Vzz_axis": "at 86° to its shortest bond (to Te)"}}}, "ground_state": {"method": "r²SCAN+rVV10", "program": "dft", "energy_above_hull_meV_per_atom": 83, "magnetic_order": "none"}, "notes_on_the_results": {"notes": ["The parameters are for atoms at rest. Velocities are for the γ ray of 77.3 keV. The splitting has the sign of eQVzz, for the ground level's tabulated quadrupole moment Q of +547 mb (Stone, IAEA, INDC(NDS)-0833, 2021).", "At Au the isomer shift comes out as +0.87 mm/s.", "By Löwdin's projections in the DFT code, Au's d orbitals hold 9.74 electrons, and dxy + dx²−y² − (dxz + dyz)/2 − dz² is −0.09, with z along the axis of Vzz. These counts move charge from anions to cations, so they compare only between sites with like neighbours, and to about 0.03 electron. A positive imbalance makes Vzz more positive, but uneven p orbitals, which aren't counted, often outweigh it.", "The isomer shift is against a source in Pt, from the density at the nucleus by a straight line that is fitted to the measured shifts of 12 sites. It misses those by nearly a fifth of their range, so the shift isn't given as a value."]}, "run_times": {"this_property": ["r²SCAN+rVV10 single point with electric field gradients (11 atoms, 756 k-points): 39 s on 16 vCPUs (Intel Xeon).", "r²SCAN+rVV10 single point with electric field gradients on a coarser k-mesh as a check (11 atoms, 384 k-points): 81 s on 4 vCPUs (Intel Xeon).", "r²SCAN+rVV10 single point (11 atoms, 384 k-points): 39 s on 16 vCPUs (Intel Xeon).", "Together these used 26 vCPU-minutes."]}}